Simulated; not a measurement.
{"formula": "Cs2CO3", "space_group": "P6_3/mmc", "property": "band gap", "method": {"name": "HSE06, without phonons or spin–orbit coupling, but for the values that name the coupling", "program": "dft", "known_error": "In our tests on crystals other than halides to which it gave 4 to 6 eV, HSE06 missed 14 measured band gaps by 0.4 eV on average, nearly always too narrow, and 28 edges of absorption by as much, either way."}, "caution": "The crystal's structure or ground state is in some doubt; see the notes after the results.", "values": {"band_gap_eV": 4.89, "gap_type": "direct", "valence_top_at": "Γ", "conduction_bottom_at": "Γ", "least_direct_gap_eV": 4.89, "band_gap_with_spin_orbit_eV": 4.89}, "structure": {"cell": {"a": 6.298, "c": 7.525}, "sites": [["Cs", "2a", 0, 0, 0], ["Cs", "2c", "1/3", "2/3", 0.25], ["C", "2d", "1/3", "2/3", 0.75], ["O", "6h", 0.7852, 0.5704, 0.25]], "relaxed_in": "r²SCAN", "starting_structure": "a calculated one from the Materials Cloud three-dimensional crystals database, as copied in the data set Massive Atomic Diversity"}, "ground_state": {"method": "r²SCAN", "program": "dft", "energy_above_hull_meV_per_atom": 14, "band_gap_eV": 3.8, "magnetic_order": "none"}, "notes_on_the_results": {"notes": ["Spin–orbit coupling doesn't change the gap in r²SCAN on this structure, and so is taken not to change HSE06's.", "The remaining notes are on the crystal's structure and ground state.", "The crystal lies 14 meV per atom above another structure of this formula, one from the Materials Project in space group P2_1/c."]}, "run_times": {"this_property": ["HSE06 single point with band energies (12 atoms, 3×3×3 k-mesh, bands at 4 k-points): 11 s on 16 vCPUs (AMD EPYC).", "r²SCAN+SOC single point with band energies (12 atoms, 48 k-points, with a search for the band edges over many further k-points): 7 s on 16 vCPUs (AMD EPYC).", "Together these used 4.8 vCPU-minutes.", "Of these, the runs added for a study of the band edges with spin–orbit coupling (methods run: r²SCAN+SOC) used 1.9 vCPU-minutes.", "A calculation may also rest on runs that weren't added for it."]}}